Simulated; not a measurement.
{"formula": "TiMnIrGa", "space_group": "I-4m2", "property": "electric field gradients and quadrupole couplings", "method": {"name": "r²SCAN", "program": "dft", "known_error": "These runs use the DFT code's usual PAW data, as the ground state did."}, "notes": ["The gradients are for atoms at rest. Vzz is the tensor's principal value of largest size. A coupling is the size of eQVzz/h, for the isotope's tabulated quadrupole moment Q (Stone, IAEA, INDC(NDS)-0833, 2021).", "Spin–orbit coupling is left out, which can move the gradients at and beside Ir. In our tests it moved some heavy elements' by next to nothing, and Bi's in Bi₂Se₃ by over half.", "The gradients are those of the magnetic state, whose order, uneven filling of the orbitals or slight distortion can give a site a gradient or an asymmetry that the structure's symmetry forbids. Where it makes a site's atoms differ, the largest is given. An NQR line leaves out the hyperfine field of that order, which would split it.", "The remaining notes are on the crystal's structure and ground state.", "r²SCAN can choose the wrong magnetic order, or give one to a crystal that really has none."], "caution": "Some of these results are doubtful; see the notes after them.", "values": {"sites": {"Ti": {"Vzz_1e21_V_per_m2": -0.39, "asymmetry": 0.98, "isotope": "49Ti", "quadrupole_coupling_size_MHz": 2.32, "highest_NQR_line_MHz": 0.446}, "Mn": {"Vzz_1e21_V_per_m2": -0.76, "asymmetry": 0.0, "isotope": "55Mn", "quadrupole_coupling_size_MHz": 6.09, "highest_NQR_line_MHz": 1.83}, "Ir": {"Vzz_1e21_V_per_m2": -1.43, "asymmetry": 0.0, "Vzz_axis": "along c (towards a neighbouring Mn)", "isotope": "191Ir", "quadrupole_coupling_size_MHz": 28.1, "highest_NQR_line_MHz": 14.1}, "Ga": {"Vzz_1e21_V_per_m2": -1.57, "asymmetry": 0.13, "isotope": "69Ga", "quadrupole_coupling_size_MHz": 6.48, "highest_NQR_line_MHz": 3.25}}}, "structure": {"cell": {"a": 4.442, "c": 5.847}, "sites": [["Ti", "2a", 0, 0, 0], ["Mn", "2c", 0, 0.5, 0.25], ["Ir", "2d", 0, 0.5, 0.75], ["Ga", "2b", 0, 0, 0.5]], "relaxed_in": "r²SCAN", "starting_structure": "a calculated one from the Open Quantum Materials Database"}, "ground_state": {"method": "r²SCAN", "program": "dft", "energy_above_hull_meV_per_atom": 28, "magnetic_order": "antiferromagnetic"}, "notes_on_the_results": {"notes": ["By Löwdin's projections in the DFT code, Ir's d orbitals hold 8.05 electrons, and dxy + dx²−y² − (dxz + dyz)/2 − dz² is +0.03, with z along the axis of Vzz. These counts move charge from anions to cations, so they compare only between sites with like neighbours, and to about 0.03 electron. A positive imbalance makes Vzz more positive, but uneven p orbitals, which aren't counted, often outweigh it.", "The gradient at Ir is less sure than the known error says.", "Where the asymmetry is near 1, Vzz's sign and axis say little.", "The remaining notes are on the crystal's structure and ground state.", "The crystal's relaxation began in space group F-43m with 4 atoms in the primitive cell, and didn't keep that symmetry.", "Calculated moments can open a gap as narrow as this crystal's in one that is really a metal, as r²SCAN's do in TaSe₂, though a real gap may also be wider."]}, "run_times": {"this_property": ["r²SCAN single point with electric field gradients (16 atoms, 1,024 k-points, spin-polarised): 3.0 min on 16 vCPUs (Intel Xeon).", "r²SCAN single point (16 atoms, 1,024 k-points, spin-polarised): 82 s on 16 vCPUs (AMD EPYC).", "Together these used 70 vCPU-minutes."]}}